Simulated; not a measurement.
{"formula": "Ba2SrPd", "space_group": "Immm", "property": "electric field gradients and quadrupole couplings", "method": {"name": "r²SCAN+rVV10", "program": "our DFT code", "known_error": "In our tests on 74 crystals, 83 quadrupole couplings of various elements lay typically 10% from the measured ones, and within 25% four times in five, though small ones can be far off."}, "notes": ["The gradients are for atoms at rest. Vzz is the tensor's principal value of largest size. A coupling is the size of eQVzz/h, for the isotope's tabulated quadrupole moment Q (Stone, IAEA, INDC(NDS)-0833, 2021).", "The gradient at Pd is what is left of large parts that cancel. In our repeats of gradients over 0.3 × 10²¹ V/m² that passed our other checks, our DFT code's and VASP's sizes differed by over a quarter at 3 of 36 sites of Pd and 12 of 55 of Pt."], "caution": "Some of these results are doubtful; see the notes after them.", "values": {"sites": {"Ba": {"Vzz_1e21_V_per_m2": 3.26, "asymmetry": 0.86, "Vzz_axis": "along b", "isotope": "137Ba", "quadrupole_coupling_size_MHz": 18.6, "highest_NQR_line_MHz": 10.4}, "Sr": {"Vzz_1e21_V_per_m2": -6.87, "asymmetry": 0.08, "isotope": "87Sr", "quadrupole_coupling_size_MHz": 50.6, "highest_NQR_line_MHz": 8.44}, "Pd": {"Vzz_1e21_V_per_m2": -2.66, "asymmetry": 0.94, "isotope": "105Pd", "quadrupole_coupling_size_MHz": 42.5, "highest_NQR_line_MHz": 11.4}}}, "structure": {"cell": {"a": 4.581, "b": 6.122, "c": 13.528}, "sites": [["Ba", "4i", 0, 0, 0.3433], ["Sr", "2a", 0, 0, 0], ["Pd", "2d", 0.5, 0, 0.5]], "relaxed_in": "r²SCAN+rVV10", "starting_structure": "a calculated one from the Alexandria database"}, "ground_state": {"method": "r²SCAN+rVV10", "program": "our DFT code", "energy_above_hull_meV_per_atom": 0, "magnetic_order": "none"}, "notes_on_the_results": {"notes": ["At Sr and Pd, a coarser mesh of k-points may change the gradient by up to a quarter, or by 0.04 × 10²¹ V/m² where it is small.", "Where the asymmetry is near 1, Vzz's sign and axis say little.", "The remaining notes are on the crystal's structure and ground state.", "Learned potentials relaxed some other structures of this formula and put them higher, and DFT didn't calculate them, so one may still be lower."]}, "run_times": {"this_property": ["Our DFT code, r²SCAN+rVV10 single point with electric field gradients, 2 runs (4 atoms): 17 s (2,560 k-points) and 28 s (6,000 k-points) on 16 vCPUs (AMD EPYC)."]}}